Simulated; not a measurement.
{"formula": "LaAg(SO4)2", "space_group": "P-1", "property": "spin–orbit splittings at the band edges", "method": {"name": "r²SCAN with spin–orbit coupling", "program": "dft", "known_error": "In our tests on 11 semiconductors with no atom heavier than tellurium, r²SCAN's split-off energies were typically 5% under the measured ones (in Carrier and Wei, arXiv:cond-mat/0403409), while its gaps are usually too narrow, and its spin splittings have had only one test against measurement (Sakano et al., arXiv:1205.3005)."}, "notes": ["The bands, and so the gap, were made self-consistent with spin–orbit coupling, with no atom moved.", "The crystal has an inversion, which with time reversal keeps every level twofold, so no band's spins are split.", "Coordinates of k are in the reciprocal axes of the conventional cell.", "The remaining notes are on the crystal's structure and ground state.", "r²SCAN puts Cu's and Ag's filled d levels too high, so such a compound's gap is typically 0.8 to 1.5 eV too narrow, and can close."], "values": {"r²SCAN_gap_without_the_coupling_eV": 4.12, "r²SCAN_gap_with_the_coupling_eV": 3.97, "valence_top_at": "zone-boundary point k = (0.5, 0, 0.5)", "conduction_bottom_at": "near k = (0.33, −0.25, 0.17)", "valence_spin_splitting_meV": 0, "valence_spin_splitting_coefficient_α_eV_Å": 0, "conduction_spin_splitting_meV": 0, "conduction_spin_splitting_coefficient_α_eV_Å": 0}, "structure": {"cell": {"a": 6.503, "b": 6.774, "c": 7.147, "alpha": 87.03, "beta": 88.68, "gamma": 78.06}, "sites": [["Ag", "2i", 0.0825, 0.2183, 0.1524], ["La", "2i", 0.3773, 0.2709, 0.6773], ["S", "2i", 0.1229, 0.7016, 0.3374], ["S", "2i", 0.4011, 0.798, 0.8208], ["O", "2i", 0.013, 0.6207, 0.1882], ["O", "2i", 0.0375, 0.2319, 0.5164], ["O", "2i", 0.226, 0.866, 0.2658], ["O", "2i", 0.2378, 0.9771, 0.8641], ["O", "2i", 0.3002, 0.5427, 0.4126], ["O", "2i", 0.3032, 0.6243, 0.7946], ["O", "2i", 0.4395, 0.253, 0.0311], ["O", "2i", 0.4953, 0.1404, 0.3561]], "relaxed_in": "r²SCAN", "starting_structure": "a guess, made by putting other elements into another crystal's structure, and relaxing or resizing it with learned potentials"}, "ground_state": {"method": "r²SCAN", "program": "dft", "energy_above_hull_meV_per_atom": 0, "magnetic_order": "none"}, "notes_on_the_results": {"notes": ["Without the coupling, neither edge is a threefold level that lies clear of the other bands, so no split-off energy is given."]}, "run_times": {"this_property": ["r²SCAN+SOC single point with band energies (24 atoms, 36 k-points, with a search for the band edges over many further k-points): 24 s on 16 vCPUs (AMD EPYC)."]}}